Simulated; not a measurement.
{"formula": "AgGaAl5", "space_group": "P4/mmm", "property": "Bader charges", "method": {"name": "r²SCAN, with Bader's analysis of the density", "program": "our DFT code", "known_error": "In our tests on over 100 crystals, our DFT code's and VASP's mean charges of an element differed by 0.01 e in the median, and by about 0.3 e at most, in perchlorates, where our DFT code's match a calculation with all the electrons."}, "notes": ["Sites are numbered by element in the order of the structure's list, and are given only where an element's atoms differ by 0.05 e or more.", "A Bader charge is not an oxidation state: in a salt it's usually smaller, and in an alloy it also counts how the atoms share the space.", "Our own script averages the atoms' charges, and gives any maximum of the density on a bond between two like atoms of a non-metal or metalloid to those atoms.", "Electrons between the atoms, as in an electride, count as an atom's unless the density has a maximum there."], "structure": {"cell": {"a": 3.951, "c": 7.846}, "sites": [["Ag", "1a", 0, 0, 0], ["Ga", "1b", 0, 0, 0.5], ["Al", "1d", 0.5, 0.5, 0.5], ["Al", "4i", 0, 0.5, 0.2336]], "relaxed_in": "r²SCAN", "starting_structure": "a calculated one from the Alexandria database"}, "values": {"mean_charges_e": {"Ag": -1.6, "Ga": -0.86, "Al": 0.49}, "charges_of_unlike_sites_e": {"Al1": 0.44, "Al2": 0.5}, "mean_basin_volumes_Å3": {"Ag": 27.3, "Ga": 20.1, "Al": 15.0}}, "ground_state": {"method": "r²SCAN", "program": "our DFT code", "energy_above_hull_meV_per_atom": 108, "magnetic_order": "none"}, "run_times": {"this_property": ["Our DFT code, r²SCAN single point with Bader charges (7 atoms, 810 k-points): 21 s on 4 vCPUs (Intel Xeon)."]}}